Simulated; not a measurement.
{"subject": "Diffusion of one Pb adatom on Ag(111)", "series": ["Adatoms on Ag(111), in which the adatom changes", "Pb adatoms on metals' close-packed faces, in which the substrate's metal changes"], "substrate": "The cell has Ag₆₄ and one adatom, in 11.53 × 11.53 Å at 60°, and is 22.6 Å high. It was cut from the fcc crystal (a = 4.077 Å in r²SCAN+rVV10), with close-packed rows along x, and its lowest 32 atoms are held. The clean slab was relaxed in each semilocal method, also from one random shake, which found nothing lower by over 0.02 eV. No other reconstruction was tried, whatever the real face does.", "method": {"r²SCAN+rVV10": "Plane-wave PAW in the DFT code, with a cutoff of 450 eV (the middle of a smooth one), 3 × 3 k-points centred on Γ, Gaussian smearing of 0.15 eV extrapolated to zero, and a dipole correction. Sites and saddles were run without spin, unless a test of each found a lower magnetic state. Each site and saddle is converged to 0.03 eV/Å on DFT's own forces, and each saddle's DFT curvature along its path is negative or nearly zero, unless a doubt says otherwise. Forces had an SCF tolerance of 1e-6 eV an atom, which is looser than the default. Each energy had the default, and the program's search for lower electronic states.", "PBEsol": "Converged in the same way at its own lattice constant (-0.6%), with a cutoff of 420 eV. Its points began at r²SCAN+rVV10's, and it had no search of its own for other sites or paths.", "RPBE": "Converged in the same way at its own lattice constant (+3.3%), with a cutoff of 420 eV. Its points began at r²SCAN+rVV10's, and it had no search of its own for other sites or paths.", "search": "The learned potential PET-MAD-S v1.6.0, corrected to this case's 9 r²SCAN+rVV10 points, proposed the structures. From 6 unlike places it found 2 sites and traced 2 paths between sites, and 4 exchanges with one surface atom, of which DFT followed the lowest if it came within about 0.6 eV of the hops. Every energy here is DFT's, but which sites a saddle joins, and the stability of each point in other directions, rest on that corrected potential. An exchange that DFT didn't follow can still end far below the adatom's lowest site.", "left_out": "The energies have no zero-point or thermal part, and no spin–orbit coupling. The cell is neutral, and the surface has no defects but those named."}, "known_errors": ["Against 87 measured barriers on flat faces, mostly of metals, r²SCAN+rVV10's median error is 26% (0.08 eV), more often too high than too low, which misses our mark of 20%. Between cases that share an adatom or a substrate and differ by over 0.1 eV, it has the right order in 169 of 186 pairs, with a mean error of 47% of the mean difference. The measurements have errors too, and those of different laboratories sometimes differ severalfold. On the 67 that all three have, the median errors are 25% in r²SCAN+rVV10, 26% in PBEsol and 19% in RPBE.", "Against 26 measured adsorption energies of metal atoms, nearly all on metals, r²SCAN+rVV10's median error is 26% (0.53 eV; always guessing the measured median gives 15%), and it binds too strongly in 21. That misses our mark of 10%.", "A harder search from other starts, begun on another potential, was made for 24 random cases of this sort. It changed none of 31 barriers by over 0.03 eV, and 2 more had a value in only one of the searches. Rearranged structures are only met by chance, and it met one over 0.1 eV below the usual search's lowest in 1 of those cases. In one its lowest site was 1.6 eV (20%) higher.", "In 15 random cases on flat metals, two more layers with a finer k-mesh and more vacuum changed barriers by a mean of 0.01 eV (2% of their mean size) and at most 0.03 eV, and adsorption energies by a mean of 0.04 eV (1% or less of their mean size) and at most 0.14 eV. In 1 case the larger cell gave no barrier. In one more the two cells' lowest sites were unlike structures, 2.8 eV apart.", "In 11 random cases on flat metals, a wider cell changed barriers by a mean of 0.01 eV (3% of their mean size) and at most 0.07 eV, and adsorption energies by a mean of 0.04 eV (1% of their mean size) and at most 0.11 eV. In one more the two cells' lowest sites were unlike structures, 1.1 eV apart."], "meanings": "An adsorption energy is from the clean slab and the free atom, and is negative where the atom binds. A barrier for hopping is the highest saddle on the lowest route that was found from the adatom's lowest site to a copy of it, less that site's energy. A structure counts as rearranged, and not as a site, if an atom of the slab has left its place, or if the adatom lies over 2 Å below where it would touch the slab from above (by covalent radii).", "energies_eV": {"barrier for hopping, in the easiest direction": {"r²SCAN+rVV10": 0.05, "PBEsol": 0.059, "RPBE": 0.034}, "adsorption energy": {"r²SCAN+rVV10": -2.771, "PBEsol": -3.025, "RPBE": -2.106}}, "agreement_between_methods": ["The barrier for hopping spans 0.025 eV among these 3 methods, or 52% of their mean size.", "The adsorption energy spans 0.919 eV among these 3 methods, or 35% of their mean size.", "They agree on the sign of each energy that more than one of them gives."], "rates_per_second": {"about": "At 25, 100, 250 and 400 °C, for crossing one copy of that saddle from the site that its barrier counts from, by transition-state theory with no tunnelling or recrossing. Every method takes r²SCAN+rVV10's prefactors, which treat the adatom alone, on a held slab, as a quantum harmonic oscillator. The prefactors haven't been checked against measurements, and an error of 0.1 eV in a barrier changes a rate 49-fold at 25 °C and 5.6-fold at 400 °C.", "hopping, in the easiest direction": {"prefactor": "8.4e11, 8.4e11, 8.4e11, 8.4e11 (from vibrations of 1.1, 1.1 and 2.8 THz at the site, and 1.5 and 2.8 THz across the saddle)", "note": "The barrier is under 3 kT from 25 °C in r²SCAN+rVV10, PBEsol and RPBE. The motion is then no longer by separate hops, and the rate is only a scale.", "r²SCAN+rVV10": "1.2e11, 1.8e11, 2.8e11, 3.5e11", "PBEsol": "8.4e10, 1.3e11, 2.3e11, 3.0e11", "RPBE": "2.2e11, 2.9e11, 3.9e11, 4.7e11", "fastest_over_slowest": "2.6, 2.2, 1.7, 1.5"}}, "routes_in_r²SCAN+rVV10": {"barrier for hopping, in the easiest direction": "Routes of this height span the whole plane. On the corrected potential one of them has 2 moves, of 1.6 and 1.7 Å, and advances by (-1.4, 2.5) Å."}, "sites_and_saddles_in_r²SCAN+rVV10": {"lowest site": {"place": "an fcc hollow (above no atom of the second layer)", "nearest_neighbours_A": "3 Ag at 2.83", "height_over_the_clean_slab's_outermost_atom_A": 2.23, "most_displaced_atom_of_the_slab": "Ag, by 0.07 Å", "adatom's_Bader_charge_e": 0.35, "adatom's_Hirshfeld_moment_muB": 0.0, "change_in_the_work_function_eV": -0.25, "atoms_around_the_adatom_A": "Pb 0.00 0.00 0.00; Ag -1.49 -0.86 -2.25; Ag 0.01 1.73 -2.24; Ag 1.50 -0.86 -2.24; Ag -2.86 1.66 -2.20; Ag 0.01 -3.31 -2.20; Ag 2.87 1.65 -2.20"}, "saddle of the hop": {"energy_over_the_lowest_site_eV": 0.05, "place": "0.2 Å from a bridge", "nearest_neighbours_A": "2 Ag at 2.77, 1 Ag at 3.12", "height_over_the_clean_slab's_outermost_atom_A": 2.23, "most_displaced_atom_of_the_slab": "Ag, by 0.12 Å", "adatom's_Bader_charge_e": 0.35, "adatom's_Hirshfeld_moment_muB": 0.0, "change_in_the_work_function_eV": -0.25, "adatom's_rough_share_of_the_motion_along_the_path": 0.96, "atoms_around_the_adatom_A": "Pb 0.00 0.00 0.00; Ag -0.93 1.25 -2.29; Ag 0.62 -1.43 -2.29; Ag 1.97 1.14 -2.14; Ag -2.27 -1.31 -2.15; Ag 0.56 3.66 -2.22; Ag 3.45 -1.34 -2.22"}, "other site 1": {"energy_over_the_lowest_site_eV": 0.04, "place": "an hcp hollow (above an atom of the second layer)", "nearest_neighbours_A": "2 Ag at 2.83, 1 Ag at 2.84", "height_over_the_clean_slab's_outermost_atom_A": 2.25, "most_displaced_atom_of_the_slab": "Ag, by 0.06 Å", "adatom's_Bader_charge_e": 0.35, "adatom's_Hirshfeld_moment_muB": 0.0, "change_in_the_work_function_eV": -0.25, "atoms_around_the_adatom_A": "Pb 0.00 0.00 0.00; Ag 0.02 -1.71 -2.25; Ag -1.47 0.87 -2.26; Ag 1.50 0.87 -2.25; Ag -2.85 -1.65 -2.22; Ag 0.02 3.32 -2.22; Ag 2.89 -1.65 -2.22"}}, "clean_surface": {"work_function_eV": {"r²SCAN+rVV10": 4.53, "PBEsol": 4.61, "RPBE": 4.25}, "top_layer's_d_band_centre_from_the_Fermi_level_eV": {"r²SCAN+rVV10": {"Ag": -4.45}}}, "free_atom": {"moment_muB": {"r²SCAN+rVV10": 2.0, "PBEsol": 2.0, "RPBE": 2.0}, "has_fractional_occupations_in": ["PBEsol"]}, "run_times": ["r²SCAN+rVV10 relaxation of a bulk metal in the DFT code (1 atoms): 8 s on 8 vCPUs (AMD EPYC).", "r²SCAN+rVV10 relaxation of a clean slab (64 atoms): 305 s on 16 vCPUs (AMD EPYC).", "search for sites and paths on the learned potential PET-MAD-S v1.6.0 (65 atoms): 289 s on 8 vCPUs (AMD EPYC).", "r²SCAN+rVV10 single points that steer the search in the DFT code, 2 runs (65 atoms): 11 to 17 s each on one H100.", "search for sites and paths on the learned potential PET-MAD-S v1.6.0, corrected to the DFT points so far, 2 runs (65 atoms): 127 to 344 s each on 8 vCPUs (AMD EPYC, Intel Xeon).", "r²SCAN+rVV10 points that settle a minimum, and its search for lower states, in the DFT code, 2 runs (65 atoms): 35 to 54 s each on one H100.", "r²SCAN+rVV10 points that settle a saddle, and its search for lower states, in the DFT code (65 atoms): 53 s on one H100.", "r²SCAN+rVV10 single point of a clean slab, with the search for lower states, in the DFT code (64 atoms): 282 s on 16 vCPUs (AMD EPYC).", "r²SCAN+rVV10 states of a free atom in the DFT code (1 atoms): 122 s on 8 vCPUs (AMD EPYC).", "r²SCAN+rVV10 single points for the adatom's vibrations in the DFT code, 2 runs (65 atoms): 22 to 29 s each on one H100.", "PBEsol relaxation of a bulk metal in the DFT code (1 atoms): 8 s on 8 vCPUs (AMD EPYC).", "PBEsol relaxation of a clean slab, 2 runs (64 atoms): 17 to 150 s each on 16 vCPUs (AMD EPYC).", "PBEsol single point of a clean slab, with the search for lower states, in the DFT code (64 atoms): 175 s on 16 vCPUs (AMD EPYC).", "PBEsol states of a free atom in the DFT code (1 atoms): 67 s on 8 vCPUs (AMD EPYC).", "PBEsol points that settle a minimum, and its search for lower states, in the DFT code, 2 runs (65 atoms): 24 to 25 s each on one H100.", "PBEsol points that settle a saddle, and its search for lower states, in the DFT code (65 atoms): 33 s on one H100.", "RPBE relaxation of a bulk metal in the DFT code (1 atoms): 8 s on 8 vCPUs (AMD EPYC).", "RPBE relaxation of a clean slab, 2 runs (64 atoms): 17 to 169 s each on 16 vCPUs (AMD EPYC).", "RPBE single point of a clean slab, with the search for lower states, in the DFT code (64 atoms): 179 s on 16 vCPUs (AMD EPYC).", "RPBE states of a free atom in the DFT code (1 atoms): 34 s on 8 vCPUs (AMD EPYC).", "RPBE points that settle a minimum, and its search for lower states, in the DFT code, 2 runs (65 atoms): 26 to 45 s each on one H100.", "RPBE points that settle a saddle, and its search for lower states, in the DFT code (65 atoms): 36 s on one H100."]}